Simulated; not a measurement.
{"material": "amorphous SiO₂/largely crystalline HfO₂ with an oxide layer of 75% Th and 25% Al", "family": "dipole layers between amorphous silica and largely crystalline hafnia", "design": {"dopant": "Th", "codopant": "Al", "share": 25}, "added_cations_1e14_per_cm2": {"Al": 1.81, "Th": 5.44}, "method": "Learned potentials made this structure. NEP89 quenched the two films, and PET-MAD relaxed them, and then, with every mass set to 25 u, melted the middle of the stack at 5000 K, held it at 3200 K for 4.5 ps, cooled it to 1400 K in 9 ps and then to 100 K, and relaxed it. r²SCAN at 500 eV (PAW, Γ point, dipole correction) then relaxed it for up to 12 steps, towards 0.12 eV/Å. Atoms tagged 0 stayed where the potentials put them, and those tagged 2 moved as one body. The undoped stacks' and crystalline oxides' values were calculated beforehand in the DFT code, with the same PAW files. A threshold shift is the vacuum step of a blank, which is the same stack with a layer of HfO₂, less this stack's.", "check_against_measurements": "This method missed its check: for six elements, differences between mean shifts were 0.32 V off, where 0.25 was allowed and predicting no change gives 0.44. That supports a large change's direction, and not its size. The other quantities are unchecked. Measured with Al alone, in other stacks: +40 mV for each 10¹⁴/cm² (Suarez-Segovia et al., IEEE Electron Device Letters), and +0.12 V for 0.56 nm of its oxide (Zheng et al., IEEE Transactions on Electron Devices, 2022). No measured shift was compared for Th.", "limits": "There is no silicon channel, gate metal or fixed charge, and the layer was put at the interface by hand. The potentials have no explicit long-range electrostatics. PET-MAD's energies favour large dipoles more than r²SCAN's do, so it probably exaggerates differences between layers. The slab's free faces can set its gap. The melt's height is fixed by an assumed volume for each oxide, which the added thickness mostly repeats.", "note": "This is one small glass. Its step scatters from glass to glass by 0.6 to 1.2 V, depending on the layer, so only the mean of many is a prediction. A state's shares are as the DFT code divides it among the atoms, and another division would give other shares.", "zero_of_the_shifts": "The blank only adds HfO₂ to HfO₂, which should shift nothing, yet its vacuum step lies 0.26 ± 0.05 V from that of the stack with no layer, for an unknown cause. So the zero of these shifts is unsure by about that much, and those from the blank were mostly more negative than the measured ones. This layer's mean shift is negative from the blank and positive from the stack with no layer, so the calculation doesn't show which way it moves a threshold.", "threshold_shift_of_all_cells_V": {"mean": -0.252, "standard_error": 0.064, "cells": 127, "mean_from_the_stack_with_no_layer": 0.019}, "r2SCAN": {"vacuum_step_hafnia_less_silica_eV": -1.867, "slab_gap_eV": 4.268, "highest_filled_state_shares": {"O": 0.94, "Si": 0.03, "Hf": 0.0, "Th": 0.03, "Al": 0.0}, "lowest_empty_state_shares": {"O": 0.37, "Si": 0.0, "Hf": 0.39, "Th": 0.24, "Al": 0.0}, "threshold_shift_V": 1.32, "largest_force_left_eV_per_angstrom": 0.323, "dopants": {"Al": {"effective_coordination_number": 4.3, "oxygen_bond_angstrom": 1.805, "share_of_its_oxygens_on_Si": 0.33, "share_of_its_oxygens_on_Hf": 0.56}, "Th": {"effective_coordination_number": 5.79, "oxygen_bond_angstrom": 2.336, "share_of_its_oxygens_on_Si": 0.55, "share_of_its_oxygens_on_Hf": 0.55}}, "Si_O_Si_bridges": 37, "oxygens_on_one_Si": 22, "O_O_bonds": 0}, "structure_from_the_learned_potentials": {"cell_angstrom": [10.5, 10.5, 30.0], "elements": "O O Si Si O O O O O Si O O O Si Si Si O O Si O Si O O Si O Si O Si O O O O O O O Si Si O Si O Si Si Si O O O Si Si O Si O O O O Si O O Si O O O O O O Si O O O O O Si O Hf O O O O Hf Hf Hf O O O O O Hf O Hf O Hf O O O O Hf Hf O O Hf O O O Hf Hf Hf O O O O Hf O O Hf O O Hf Hf O O O O O O O O Hf O Hf O O O O Hf O O O Hf Hf O Hf O O Hf O O O Th O O O Th O O Th O Al O Al O O Th O Th O O O Th", "tags": "01011100010100111110101100111011011000000010000101000001101110110101001122121222111121212111222212121112122211222112112212211112111212212221121211111111111111111111111", "positions_angstrom": [[4.548, 9.423, 6.511], [9.791, 3.402, 9.643], [1.286, 8.733, 9.12], [0.512, 2.381, 10.048], [0.502, 8.099, 18.763], [4.364, 2.471, 11.542], [8.358, 1.677, 8.681], [8.595, 7.397, 7.974], [8.01, 4.345, 7.786], [4.756, 5.566, 10.268], [7.079, 8.586, 6.021], [1.641, 3.274, 10.726], [4.397, 6.359, 8.898], [4.321, 5.8, 7.401], [5.726, 2.258, 12.504], [7.59, 7.16, 19.657], [8.928, 8.405, 10.521], [0.819, 0.51, 14.677], [2.019, 1.159, 13.799], [0.946, 1.65, 8.663], [9.36, 7.236, 9.409], [2.76, 8.645, 8.432], [5.906, 1.42, 9.879], [6.543, 3.983, 14.931], [8.089, 6.135, 5.795], [7.242, 4.876, 6.442], [7.663, 9.146, 12.785], [4.676, 2.506, 9.868], [6.985, 5.179, 14.002], [6.336, 0.711, 5.539], [1.28, 6.286, 14.02], [3.497, 5.543, 11.286], [6.229, 2.314, 7.578], [6.048, 6.13, 11.008], [5.105, 4.049, 9.699], [0.662, 1.818, 7.052], [0.393, 9.435, 6.445], [3.767, 2.085, 8.513], [6.037, 2.273, 5.981], [2.039, 2.406, 6.476], [8.977, 3.139, 8.25], [6.831, 1.205, 8.579], [0.794, 10.348, 11.631], [0.237, 0.528, 6.146], [6.647, 10.227, 7.958], [4.456, 2.57, 5.84], [3.451, 2.866, 7.096], [10.445, 0.277, 17.185], [1.895, 8.942, 6.003], [6.982, 10.378, 13.616], [9.952, 2.892, 6.967], [6.951, 3.549, 5.469], [3.434, 4.455, 7.378], [9.718, 8.455, 5.852], [8.378, 7.651, 6.387], [9.198, 6.981, 12.788], [4.214, 2.413, 18.553], [3.227, 8.516, 6.858], [0.048, 1.187, 11.114], [5.961, 0.676, 12.618], [9.857, 4.452, 13.016], [3.613, 6.975, 6.531], [8.184, 8.263, 18.563], [7.005, 3.048, 11.966], [6.135, 9.835, 6.461], [8.96, 5.848, 10.046], [0.512, 7.299, 9.297], [10.327, 9.37, 12.547], [0.296, 9.447, 8.058], [5.799, 5.492, 6.835], [8.97, 8.455, 12.152], [1.456, 9.501, 10.476], [1.488, 0.154, 23.001], [5.323, 8.908, 22.522], [1.243, 7.172, 20.868], [0.12, 0.158, 24.474], [1.538, 10.483, 17.167], [9.325, 1.904, 24.101], [1.487, 7.154, 23.0], [9.325, 8.902, 24.104], [5.594, 4.038, 16.308], [1.639, 1.849, 19.027], [3.934, 0.469, 20.295], [8.948, 7.142, 20.597], [5.368, 7.157, 24.48], [2.438, 7.13, 19.136], [8.18, 0.154, 24.529], [5.111, 5.475, 20.373], [2.6, 1.904, 22.717], [1.744, 5.169, 15.962], [3.979, 3.742, 20.714], [1.517, 7.052, 16.717], [0.12, 7.157, 24.474], [8.18, 3.655, 24.528], [4.072, 8.903, 24.105], [6.736, 7.154, 23.006], [8.181, 0.874, 14.055], [0.072, 5.41, 22.517], [3.09, 0.492, 18.373], [7.848, 1.904, 22.718], [2.49, 3.569, 17.019], [8.955, 10.45, 20.829], [9.749, 7.446, 17.326], [1.487, 3.654, 23.0], [4.806, 9.102, 20.398], [8.179, 7.153, 24.531], [5.368, 0.156, 24.479], [7.849, 5.405, 22.717], [1.183, 3.522, 20.835], [5.305, 2.078, 20.334], [7.85, 8.904, 22.718], [5.368, 3.656, 24.48], [4.072, 5.404, 24.106], [9.175, 5.635, 18.07], [9.299, 3.126, 19.552], [4.073, 1.903, 24.107], [7.595, 10.433, 19.28], [6.439, 7.42, 20.805], [0.073, 8.909, 22.517], [5.322, 5.409, 22.523], [3.926, 7.206, 20.598], [0.12, 3.656, 24.472], [2.927, 3.655, 24.528], [6.89, 1.746, 18.78], [5.976, 9.347, 18.862], [0.08, 1.648, 20.321], [6.513, 3.753, 20.704], [6.737, 0.153, 23.007], [6.394, 0.251, 20.905], [3.104, 4.293, 14.692], [10.497, 4.517, 15.491], [2.928, 0.154, 24.529], [4.006, 2.833, 15.956], [0.072, 1.909, 22.515], [2.601, 8.905, 22.714], [1.151, 10.464, 20.854], [9.324, 5.404, 24.102], [6.736, 3.655, 23.006], [5.321, 1.91, 22.522], [2.649, 3.688, 19.178], [5.997, 9.923, 14.81], [2.927, 7.154, 24.527], [10.328, 8.973, 20.47], [2.6, 5.405, 22.716], [1.355, 5.292, 18.77], [7.868, 3.386, 15.709], [1.129, 8.635, 14.909], [3.265, 8.97, 18.846], [6.835, 5.808, 19.05], [9.813, 0.238, 18.712], [7.732, 3.754, 18.059], [2.106, 0.167, 12.527], [5.568, 2.876, 14.1], [10.206, 5.235, 20.238], [3.825, 5.492, 18.787], [9.968, 5.874, 14.141], [9.863, 1.692, 16.652], [4.362, 10.31, 15.203], [9.649, 7.103, 15.386], [3.173, 9.084, 14.954], [9.676, 2.398, 14.535], [1.383, 2.593, 13.466], [2.009, 4.568, 12.481], [3.493, 1.313, 14.444], [4.235, 0.788, 16.686], [9.882, 9.404, 16.466], [7.849, 5.104, 11.765]]}, "structure_after_r2SCAN": {"cell_angstrom": [10.5, 10.5, 30.0], "elements": "O O Si Si O O O O O Si O O O Si Si Si O O Si O Si O O Si O Si O Si O O O O O O O Si Si O Si O Si Si Si O O O Si Si O Si O O O O Si O O Si O O O O O O Si O O O O O Si O Hf O O O O Hf Hf Hf O O O O O Hf O Hf O Hf O O O O Hf Hf O O Hf O O O Hf Hf Hf O O O O Hf O O Hf O O Hf Hf O O O O O O O O Hf O Hf O O O O Hf O O O Hf Hf O Hf O O Hf O O O Th O O O Th O O Th O Al O Al O O Th O Th O O O Th", "tags": "01011100010100111110101100111011011000000010000101000001101110110101001122121222111121212111222212121112122211222112112212211112111212212221121211111111111111111111111", "positions_angstrom": [[4.548, 9.423, 6.511], [9.792, 3.409, 9.637], [1.286, 8.733, 9.12], [0.512, 2.393, 10.04], [0.119, 7.956, 18.549], [4.355, 2.48, 11.522], [8.358, 1.677, 8.681], [8.595, 7.397, 7.974], [8.01, 4.345, 7.786], [4.786, 5.566, 10.254], [7.079, 8.586, 6.021], [1.636, 3.286, 10.728], [4.397, 6.359, 8.898], [4.321, 5.8, 7.401], [5.715, 2.28, 12.471], [7.25, 7.194, 19.61], [8.919, 8.406, 10.535], [0.838, 0.551, 14.653], [2.012, 1.197, 13.749], [0.946, 1.65, 8.663], [9.358, 7.241, 9.413], [2.76, 8.645, 8.432], [5.909, 1.428, 9.878], [6.484, 4.015, 14.89], [8.089, 6.135, 5.795], [7.242, 4.876, 6.442], [7.671, 9.179, 12.819], [4.679, 2.511, 9.855], [6.954, 5.234, 14.012], [6.336, 0.711, 5.539], [1.286, 6.362, 14.057], [3.538, 5.543, 11.284], [6.229, 2.314, 7.578], [6.083, 6.145, 10.971], [5.123, 4.049, 9.684], [0.662, 1.818, 7.052], [0.393, 9.435, 6.445], [3.767, 2.085, 8.513], [6.037, 2.273, 5.981], [2.039, 2.406, 6.476], [8.977, 3.139, 8.25], [6.831, 1.205, 8.579], [0.779, 10.372, 11.618], [0.237, 0.528, 6.146], [6.647, 10.227, 7.958], [4.456, 2.57, 5.84], [3.451, 2.866, 7.096], [10.234, 0.297, 17.158], [1.895, 8.942, 6.003], [7.012, 10.448, 13.621], [9.952, 2.892, 6.967], [6.951, 3.549, 5.469], [3.434, 4.455, 7.378], [9.718, 8.455, 5.852], [8.378, 7.651, 6.387], [9.199, 7.022, 12.818], [4.024, 2.456, 18.501], [3.227, 8.516, 6.858], [0.017, 1.2, 11.089], [5.964, 0.703, 12.615], [9.859, 4.503, 13.011], [3.613, 6.975, 6.531], [7.687, 8.328, 18.483], [6.99, 3.09, 11.954], [6.135, 9.835, 6.461], [8.981, 5.849, 10.053], [0.512, 7.299, 9.297], [10.32, 9.408, 12.546], [0.296, 9.447, 8.058], [5.799, 5.492, 6.835], [8.975, 8.492, 12.166], [1.436, 9.496, 10.479], [1.176, 0.223, 22.912], [5.011, 8.977, 22.433], [0.945, 7.25, 20.727], [-0.192, 0.226, 24.385], [1.318, 10.403, 17.135], [9.013, 1.972, 24.012], [1.175, 7.223, 22.911], [9.013, 8.971, 24.015], [5.526, 4.084, 16.268], [1.412, 1.883, 18.914], [3.622, 0.553, 20.25], [8.636, 7.204, 20.481], [5.056, 7.226, 24.391], [2.22, 7.152, 18.904], [7.868, 0.222, 24.44], [4.809, 5.507, 20.301], [2.288, 1.973, 22.628], [1.743, 5.238, 15.97], [3.689, 3.787, 20.641], [1.977, 7.119, 16.713], [-0.192, 7.226, 24.385], [7.868, 3.723, 24.439], [3.76, 8.971, 24.016], [6.424, 7.223, 22.917], [8.21, 0.961, 13.998], [-0.24, 5.478, 22.428], [2.894, 0.538, 18.289], [7.536, 1.973, 22.629], [2.369, 3.526, 16.916], [8.604, 10.334, 20.73], [9.205, 7.59, 17.243], [1.175, 3.723, 22.911], [4.457, 9.159, 20.337], [7.867, 7.222, 24.442], [5.056, 0.225, 24.39], [7.537, 5.474, 22.628], [0.926, 3.603, 20.722], [5.045, 2.123, 20.272], [7.538, 8.972, 22.629], [5.056, 3.725, 24.391], [3.76, 5.472, 24.017], [8.827, 5.712, 17.984], [9.078, 3.237, 19.483], [3.761, 1.972, 24.018], [7.254, 10.453, 19.213], [6.122, 7.531, 20.732], [-0.239, 8.977, 22.428], [5.01, 5.478, 22.434], [3.64, 7.225, 20.456], [-0.192, 3.724, 24.383], [2.615, 3.724, 24.439], [6.677, 1.796, 18.73], [5.54, 9.515, 18.762], [-0.134, 1.781, 20.212], [6.227, 3.788, 20.676], [6.425, 0.222, 22.918], [6.087, 0.299, 20.834], [3.085, 4.364, 14.674], [10.483, 4.578, 15.478], [2.616, 0.222, 24.44], [3.927, 2.874, 15.876], [-0.24, 1.978, 22.426], [2.289, 8.973, 22.625], [0.848, 10.554, 20.789], [9.012, 5.473, 24.013], [6.424, 3.723, 22.917], [5.009, 1.978, 22.433], [2.42, 3.714, 19.063], [6.049, 10.051, 14.863], [2.615, 7.222, 24.438], [10.092, 9.046, 20.338], [2.288, 5.473, 22.627], [1.117, 5.287, 18.54], [7.788, 3.39, 15.669], [1.176, 8.692, 15.093], [2.904, 9.054, 18.848], [6.522, 5.834, 19.035], [9.624, 0.235, 18.692], [7.488, 3.786, 17.975], [2.107, 0.253, 12.454], [5.527, 2.916, 14.061], [10.006, 5.388, 20.077], [3.592, 5.488, 18.67], [10.002, 5.927, 14.133], [9.754, 1.737, 16.646], [4.373, 10.385, 15.152], [9.69, 7.105, 15.43], [3.191, 9.172, 14.88], [9.692, 2.493, 14.529], [1.382, 2.647, 13.454], [2.019, 4.614, 12.47], [3.501, 1.375, 14.362], [4.083, 0.83, 16.637], [9.596, 9.485, 16.409], [7.857, 5.15, 11.786]]}, "run_times": ["melt and quench of 2 cells with the learned potential PET-MAD, 64 runs (167 atoms): 3,600 to 5,682 s each on 4 vCPUs (AMD EPYC).", "r²SCAN relaxation, 127 runs (167 atoms): 162 to 1,112 s each on 16 vCPUs (AMD EPYC, Intel Xeon).", "HSE06 single point, 4 runs (167 atoms): 688 to 862 s each on 16 vCPUs (AMD EPYC, Intel Xeon)."]}